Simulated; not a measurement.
{"material": "amorphous Al₂Si₂O₇ on monolayer MoS₂", "family": "amorphous insulators on monolayer channels", "design": {"channel": "MoS2", "host": "Al", "guest": "Si", "share": 0.5, "nitrogen": 0}, "what": "one cell of amorphous Al₂Si₂O₇", "formula": "Al22O77Si22", "method": "Quenched from the melt with the learned potential PET-MAD, which also gave the vibrations, and relaxed with its cell in r²SCAN (our DFT code). The gap with vibrations is from one snapshot, so its difference from the gap at rest is noisy. A gap is at Γ. It passes over one filled level for every 20 anions, and up to as many empty ones that are spread over fewer than ten atoms. The optical permittivity is from r²SCAN in VASP.", "check_against_measurements": {"summary": "This method failed its check, against 20 barriers for holes by photoemission on MoS₂ and WS₂ of one or more layers. A change of insulator was 1.31 eV off (root mean square), where 0.5 was allowed and predicting no change gives 1.28. The values were 1.0 eV off, and the worst, one each of TiO₂ and ZnO, 2.5 eV. Three changes of channel on silica were 0.95 eV off, against 0.57. Six conduction edges by internal photoemission were from 0.4 eV too low to 1.4 eV too high. These figures are from before hydrogen was tethered to the anions in the melt. The channel's gap, which the barrier for electrons subtracts, is unchecked, as are the density, the permittivity and the bonds.", "properties": {}}, "caveats": ["By our own rule, a cell is partly crystallised if its cations' strongest Bragg peak is over half a perfect crystal's. Glassy ones have 0.15 to 0.4 of it, and some lie between.", "The hybrid's gaps of these glasses can miss those of real films by about 2 eV either way. Silica's is 9.9 eV against a measured 8.9 (Afanas'ev and Stesmans, 2000)."], "quench_ps": 13.8, "partly_crystallised": false, "density_g_cm3": 2.3, "optical_permittivity_zz": 2.213, "gap_ev": {"r2scan": 5.0, "hse06": 6.114, "dielectric_dependent_pbe0": 8.943, "dielectric_dependent_pbe0_with_vibrations": 8.568}, "cations": {"Al": {"anions_around": 4.136, "median_bond_angstrom": 1.784}, "Si": {"anions_around": 4.0, "median_bond_angstrom": 1.619}}, "largest_force_left_ev_angstrom": 0.023, "structure_from_learned_potential": {"lattice_angstrom": [[12.064, 0.0, 0.0], [0.0, 12.064, 0.0], [0.0, 0.0, 12.064]], "sites_fractional": [["Al", 0.1233, 0.6887, 0.6663], ["Si", 0.7502, 0.2044, 0.6733], ["O", 0.7933, 0.378, 0.935], ["Al", 0.1111, 0.9117, 0.5949], ["O", 0.7039, 0.1139, 0.3345], ["O", 0.1656, 0.9319, 0.9525], ["O", 0.8296, 0.9307, 0.699], ["Si", 0.1667, 0.3867, 0.3566], ["Si", 0.1885, 0.8094, 0.0064], ["O", 0.9232, 0.9476, 0.2801], ["Si", 0.5663, 0.0255, 0.6111], ["O", 0.5492, 0.6743, 0.1881], ["Al", 0.8977, 0.8831, 0.4037], ["O", 0.6078, 0.91, 0.6668], ["O", 0.4046, 0.5551, 0.0742], ["O", 0.3097, 0.1257, 0.2104], ["Al", 0.04, 0.4772, 0.5778], ["O", 0.2025, 0.2159, 0.0178], ["O", 0.7113, 0.6197, 0.4866], ["Si", 0.9269, 0.0345, 0.1806], ["O", 0.8058, 0.0607, 0.1285], ["O", 0.1037, 0.8307, 0.7177], ["O", 0.2438, 0.9152, 0.3047], ["O", 0.0449, 0.1165, 0.906], ["O", 0.5709, 0.4454, 0.1729], ["Si", 0.5511, 0.5741, 0.8283], ["O", 0.1742, 0.7778, 0.5399], ["O", 0.216, 0.556, 0.8959], ["Al", 0.3576, 0.2097, 0.3315], ["O", 0.9862, 0.1489, 0.2133], ["O", 0.2176, 0.5109, 0.3524], ["Al", 0.074, 0.5928, 0.9089], ["Al", 0.9208, 0.0275, 0.7479], ["O", 0.3706, 0.0649, 0.3885], ["O", 0.1733, 0.8115, 0.1367], ["Al", 0.6744, 0.6431, 0.6182], ["O", 0.5921, 0.6785, 0.9049], ["O", 0.114, 0.3122, 0.8393], ["Si", 0.6263, 0.7998, 0.9556], ["Si", 0.1166, 0.1291, 0.5973], ["O", 0.4242, 0.5269, 0.2929], ["O", 0.8799, 0.3787, 0.1611], ["O", 0.4393, 0.062, 0.6224], ["Al", 0.3518, 0.9971, 0.5292], ["O", 0.8409, 0.5425, 0.3328], ["Al", 0.8258, 0.4116, 0.2902], ["O", 0.1863, 0.2257, 0.6576], ["Si", 0.1915, 0.3382, 0.7321], ["O", 0.6929, 0.8677, 0.8614], ["O", 0.1425, 0.4546, 0.6801], ["O", 0.6964, 0.7994, 0.0678], ["O", 0.9252, 0.3971, 0.599], ["O", 0.7839, 0.2292, 0.5428], ["Si", 0.2002, 0.7906, 0.2648], ["O", 0.2658, 0.6497, 0.6823], ["Al", 0.6793, 0.0707, 0.1859], ["O", 0.6459, 0.1207, 0.6599], ["O", 0.966, 0.9303, 0.8653], ["O", 0.0471, 0.6205, 0.5568], ["Al", 0.2906, 0.5283, 0.7651], ["Al", 0.3378, 0.6136, 0.9648], ["Al", 0.7554, 0.2332, 0.4031], ["Si", 0.4874, 0.5575, 0.1782], ["O", 0.5742, 0.5846, 0.6974], ["Si", 0.5825, 0.3317, 0.2413], ["Al", 0.3149, 0.7322, 0.5599], ["O", 0.5117, 0.8683, 0.9895], ["O", 0.9992, 0.9795, 0.0797], ["O", 0.6895, 0.3459, 0.3261], ["O", 0.9814, 0.5217, 0.9832], ["O", 0.7722, 0.9312, 0.4509], ["O", 0.0758, 0.3936, 0.458], ["O", 0.4276, 0.9452, 0.1867], ["O", 0.6347, 0.2347, 0.1533], ["O", 0.8984, 0.7322, 0.4256], ["O", 0.0279, 0.6524, 0.7804], ["O", 0.008, 0.8833, 0.4982], ["O", 0.8533, 0.153, 0.7399], ["O", 0.7362, 0.7367, 0.3018], ["O", 0.0306, 0.1765, 0.5107], ["Si", 0.7194, 0.864, 0.7283], ["O", 0.6016, 0.4579, 0.8716], ["Si", 0.7937, 0.654, 0.3866], ["Si", 0.046, 0.9934, 0.9587], ["Si", 0.684, 0.3509, 0.8676], ["O", 0.5724, 0.0661, 0.0708], ["O", 0.3589, 0.6263, 0.4764], ["Si", 0.3365, 0.0024, 0.2692], ["Si", 0.3249, 0.5917, 0.3538], ["O", 0.2602, 0.2944, 0.3854], ["O", 0.621, 0.2445, 0.9293], ["O", 0.1036, 0.3551, 0.2445], ["O", 0.3134, 0.3837, 0.7593], ["O", 0.4151, 0.5757, 0.8418], ["O", 0.3762, 0.8585, 0.5441], ["O", 0.0941, 0.7475, 0.3269], ["O", 0.4383, 0.2466, 0.0565], ["O", 0.2049, 0.0284, 0.5537], ["Al", 0.9994, 0.2849, 0.1791], ["Al", 0.3221, 0.1617, 0.0629], ["O", 0.7434, 0.7382, 0.6931], ["O", 0.5765, 0.0094, 0.4743], ["Si", 0.6733, 0.9861, 0.3871], ["O", 0.8828, 0.2995, 0.369], ["Al", 0.0459, 0.7356, 0.4603], ["O", 0.0486, 0.0371, 0.6738], ["Al", 0.0213, 0.7955, 0.8291], ["Al", 0.6489, 0.7772, 0.2011], ["Si", 0.0951, 0.2366, 0.946], ["Al", 0.9048, 0.4092, 0.0156], ["O", 0.4832, 0.2726, 0.3046], ["O", 0.7053, 0.3128, 0.7404], ["O", 0.3682, 0.0396, 0.0012], ["O", 0.0805, 0.7407, 0.955], ["O", 0.641, 0.9375, 0.261], ["Al", 0.9556, 0.2993, 0.4986], ["O", 0.3004, 0.7033, 0.2801], ["O", 0.0043, 0.2947, 0.0267], ["Si", 0.465, 0.9713, 0.057], ["Si", 0.5614, 0.2058, 0.0393], ["O", 0.3013, 0.7524, 0.9718]]}, "structure_after_r2scan": {"lattice_angstrom": [[12.344, 0.062, 0.07], [0.062, 11.744, 0.14], [0.07, 0.14, 12.172]], "sites_fractional": [["Al", 0.1222, 0.6828, 0.6645], ["Si", 0.737, 0.2021, 0.6762], ["O", 0.7958, 0.3785, 0.9337], ["Al", 0.1084, 0.9115, 0.5878], ["O", 0.7003, 0.1163, 0.3367], ["O", 0.1602, 0.9408, 0.9502], ["O", 0.827, 0.9274, 0.6986], ["Si", 0.1667, 0.3876, 0.344], ["Si", 0.1868, 0.8164, 0.0061], ["O", 0.9166, 0.9381, 0.2697], ["Si", 0.5671, 0.0161, 0.6194], ["O", 0.5495, 0.6821, 0.189], ["Al", 0.898, 0.8851, 0.3998], ["O", 0.6118, 0.8942, 0.6699], ["O", 0.407, 0.562, 0.0779], ["O", 0.3172, 0.13, 0.2125], ["Al", 0.0331, 0.4764, 0.5699], ["O", 0.2016, 0.2106, 0.0199], ["O", 0.7301, 0.6156, 0.5041], ["Si", 0.9186, 0.0317, 0.1727], ["O", 0.7986, 0.0652, 0.1297], ["O", 0.1011, 0.8299, 0.7114], ["O", 0.2399, 0.9211, 0.3021], ["O", 0.0457, 0.1249, 0.8989], ["O", 0.5708, 0.4499, 0.1711], ["Si", 0.5559, 0.5772, 0.8369], ["O", 0.1714, 0.7764, 0.5366], ["O", 0.2252, 0.559, 0.9002], ["Al", 0.3604, 0.2131, 0.3323], ["O", 0.9819, 0.1432, 0.208], ["O", 0.2182, 0.511, 0.3203], ["Al", 0.083, 0.59, 0.912], ["Al", 0.917, 0.0273, 0.7374], ["O", 0.3723, 0.0638, 0.3914], ["O", 0.1686, 0.8192, 0.1351], ["Al", 0.6881, 0.6373, 0.6329], ["O", 0.5977, 0.6778, 0.9148], ["O", 0.1254, 0.3239, 0.844], ["Si", 0.6311, 0.801, 0.9651], ["Si", 0.1203, 0.1313, 0.5942], ["O", 0.4276, 0.5305, 0.294], ["O", 0.8812, 0.3781, 0.1583], ["O", 0.4406, 0.0481, 0.6277], ["Al", 0.3537, 0.9933, 0.5322], ["O", 0.8411, 0.5386, 0.335], ["Al", 0.8245, 0.4086, 0.2855], ["O", 0.1835, 0.2255, 0.6618], ["Si", 0.1895, 0.3451, 0.7276], ["O", 0.694, 0.871, 0.8679], ["O", 0.1288, 0.4522, 0.6702], ["O", 0.7, 0.8012, 0.0757], ["O", 0.9247, 0.388, 0.5812], ["O", 0.7493, 0.2298, 0.5456], ["Si", 0.2003, 0.7946, 0.2609], ["O", 0.265, 0.649, 0.6812], ["Al", 0.6758, 0.0729, 0.1911], ["O", 0.6379, 0.1107, 0.68], ["O", 0.9683, 0.9325, 0.8566], ["O", 0.0396, 0.624, 0.5583], ["Al", 0.304, 0.5369, 0.773], ["Al", 0.3413, 0.621, 0.9691], ["Al", 0.7482, 0.2358, 0.4079], ["Si", 0.4889, 0.5641, 0.1792], ["O", 0.5803, 0.5868, 0.7066], ["Si", 0.5819, 0.3349, 0.2434], ["Al", 0.308, 0.7262, 0.5529], ["O", 0.5155, 0.8647, 0.9986], ["O", 0.9842, 0.9799, 0.0669], ["O", 0.6891, 0.3488, 0.3218], ["O", 0.9852, 0.5226, 0.983], ["O", 0.7768, 0.9341, 0.4515], ["O", 0.0767, 0.4049, 0.4436], ["O", 0.4295, 0.94, 0.1962], ["O", 0.6271, 0.2342, 0.1568], ["O", 0.9022, 0.7314, 0.4178], ["O", 0.0364, 0.6479, 0.784], ["O", 0.0084, 0.887, 0.4901], ["O", 0.847, 0.1539, 0.7312], ["O", 0.7257, 0.7309, 0.3157], ["O", 0.0472, 0.1799, 0.4975], ["Si", 0.7225, 0.8581, 0.737], ["O", 0.6015, 0.4561, 0.8823], ["Si", 0.7972, 0.651, 0.3934], ["Si", 0.04, 0.998, 0.9509], ["Si", 0.686, 0.3492, 0.8733], ["O", 0.5685, 0.0634, 0.0786], ["O", 0.3358, 0.6144, 0.4697], ["Si", 0.3391, 0.0024, 0.2735], ["Si", 0.3207, 0.5914, 0.3428], ["O", 0.259, 0.296, 0.3812], ["O", 0.627, 0.2402, 0.9375], ["O", 0.1014, 0.3463, 0.24], ["O", 0.3093, 0.3927, 0.7468], ["O", 0.4214, 0.5829, 0.848], ["O", 0.3752, 0.8502, 0.5335], ["O", 0.1011, 0.7433, 0.3266], ["O", 0.4371, 0.2483, 0.0512], ["O", 0.2084, 0.0269, 0.5575], ["Al", 0.9993, 0.2819, 0.1732], ["Al", 0.323, 0.1621, 0.0639], ["O", 0.7538, 0.7272, 0.7136], ["O", 0.5823, 0.0077, 0.4835], ["Si", 0.6744, 0.9861, 0.3928], ["O", 0.8769, 0.2924, 0.3689], ["Al", 0.0463, 0.7369, 0.4565], ["O", 0.0427, 0.0396, 0.6631], ["Al", 0.0265, 0.7946, 0.8271], ["Al", 0.651, 0.7801, 0.2093], ["Si", 0.1001, 0.2401, 0.9456], ["Al", 0.9051, 0.4097, 0.0124], ["O", 0.4841, 0.2767, 0.3092], ["O", 0.6995, 0.3132, 0.7464], ["O", 0.3679, 0.0336, 0.0108], ["O", 0.0863, 0.7422, 0.9535], ["O", 0.6406, 0.9368, 0.2688], ["Al", 0.9692, 0.3014, 0.4782], ["O", 0.3037, 0.7095, 0.2707], ["O", 0.0074, 0.2959, 0.0244], ["Si", 0.4654, 0.9667, 0.0664], ["Si", 0.5584, 0.2052, 0.043], ["O", 0.3005, 0.7618, 0.9746]]}, "run_times": ["r²SCAN and HSE06 on the channel in our DFT code, 2 runs (3 to 12 atoms): 8 to 30 s each on 16 vCPUs (AMD EPYC, Intel Xeon).", "melt, quench and vibrations of the glass with PET-MAD, 6 runs (121 atoms): 1,973 to 2,787 s each on 4 vCPUs (AMD EPYC).", "r²SCAN relaxation of the glass in our DFT code, 6 runs (121 atoms): 88 to 274 s each on 16 vCPUs (AMD EPYC).", "levels of the glass in our DFT code, once with HSE06 and twice with dielectric-dependent PBE0, 6 runs (121 atoms): 221 to 248 s each on 16 vCPUs (AMD EPYC).", "melt and quench of the film with PET-MAD, 16 runs (144 atoms): 880 to 1,830 s each on 4 vCPUs (AMD EPYC, Intel Xeon).", "relaxation of the sheet on the film with PET-MAD and D3, 16 runs (180 atoms): 346 to 1,349 s each on 4 vCPUs (AMD EPYC, Intel Xeon).", "r²SCAN+rVV10 relaxation of the stack in our DFT code, 16 runs (180 atoms): 44 to 125 s each on 16 vCPUs (AMD EPYC, Intel Xeon)."]}